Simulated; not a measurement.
{"formula": "Sn3N4", "space_group": "Fd-3m", "property": "relaxed structure and ground state", "method": {"name": "r²SCAN0", "program": "dft", "in_general": "The crystal is relaxed with density functional theory in a plane-wave PAW code, using r²SCAN0, a hybrid of r²SCAN with a quarter of exact exchange, with spin. DFT starts from a learned potential's guess (PET-MAD or PET-OMat) where that lies near the starting structure, and from the starting structure too where the guess goes far. A few collinear magnetic orders are tried wherever a moment survives, and the relaxation keeps the starting symmetry unless such an order lowers it. All this is at 0 K, for perfectly ordered crystals, without zero-point energy, spin–orbit coupling, a Hubbard U or long-range dispersion forces. Here r²SCAN relaxes each crystal first and searches its magnetic orders. r²SCAN0 then relaxes it again on a coarser k-mesh, and its energy is corrected to the usual mesh by the change that r²SCAN shows between the two. In HSE06, where we tested it, that leaves an error of about 2 meV per atom in an insulator, and up to 20 in a metal. Where both functionals give a crystal no moments and a gap of over 0.15 eV, and r²SCAN shows that the coarser mesh displaces its structure, that is corrected in the same way.", "caveats": ["Here k is in the reciprocal axes of the conventional cell. r²SCAN0 is meant for wide gaps. In our tests, those that it put under 5 eV were 0.8 eV too wide on average."]}, "structure": {"origin_choice": 2, "cell": {"a": 8.953}, "sites": [["Sn", "8a", 0.125, 0.125, 0.125], ["Sn", "16d", 0.5, 0.5, 0.5], ["N", "32e", 0.2588, 0.2588, 0.2588]], "relaxed_in": "r²SCAN0", "starting_structure": "a calculated one from the Materials Project", "before_relaxation": {"space_group": "Fd-3m", "origin_choice": 2, "cell": {"a": 9.048}, "sites": [["Sn", "8a", 0.125, 0.125, 0.125], ["Sn", "16d", 0.5, 0.5, 0.5], ["N", "32e", 0.259, 0.259, 0.259]]}}, "values": {"volume_Å3_per_atom": 12.81, "density_g_per_cm3": 7.63, "formation_energy_eV_per_atom": 0.121, "band_gap_eV": 2.89, "least_direct_gap_eV": 2.9, "magnetic_order": "none"}, "notes_on_the_results": {"notes": ["Relaxed Sn₃N₄: space group Fd-3m, 14 atoms in the primitive cell, 12.81 Å³ per atom, 7.63 g/cm³", "Neighbours: Sn1 has 4 N at 2.08 Å [SnN₄ tetrahedron]. Sn2 has 6 N at 2.16 Å [SnN₆ octahedron, angles 86 to 94°]. N has 4 Sn (1 at 2.08 and 3 at 2.16 Å). The shortest Sn–Sn distance is 3.17 Å.", "Formation energy: 0.121 eV per atom, from grey Sn (space group Fd-3m) and N₂ molecules.", "Magnetism: no moments.", "r²SCAN had relaxed the crystal to 13.18 Å³ per atom.", "Band gap (r²SCAN0): 2.89 eV, indirect, from a point near k = (0.56, 0.56, 0) to Γ. The least direct gap is 2.90 eV, at Γ. On this structure r²SCAN's gap is 1.19 eV, and direct. Here k is in the reciprocal axes of the conventional cell. r²SCAN0 is meant for wide gaps. In our tests, those that it put under 5 eV were 0.8 eV too wide on average."]}, "run_times": {"this_calculation": ["r²SCAN single point, 4 runs (14 atoms): from 4 s to 9 s (both of those: 6×6×6 k-mesh) on 4 vCPUs (AMD EPYC), summing to 24 s.", "r²SCAN relaxation (14 atoms, 5×5×5 k-mesh, 2 steps): 5 s on 4 vCPUs (AMD EPYC).", "r²SCAN0 relaxation (14 atoms, 4×4×4 k-mesh, 5 steps): 49 s on 16 vCPUs (AMD EPYC).", "r²SCAN single point with band energies, 2 runs (14 atoms, 4×4×4 k-mesh): 3 s (bands at 9 k-points) and 5 s (bands at 32 k-points) on 4 vCPUs (AMD EPYC).", "r²SCAN0 single point with band energies (14 atoms, 5×5×5 k-mesh, bands at 1 k-point): 20 s on 16 vCPUs (AMD EPYC).", "Together these used 21 vCPU-minutes."]}}